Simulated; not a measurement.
{"material": "A free film of tetragonal (P4₂/nmc) ZrO2 with (100) faces, 8 layers of cations thick, at its crystal's own lattice, bare", "series": ["A free film of ZrO2, about 1.5 nm thick, at its crystal's own lattice, bare. What changes is the phase and its face.", "A free film of a compound in the phase tetragonal (P4₂/nmc) with (100) faces, 8 layers of cations thick, at its crystal's own lattice, bare. What changes is the compound.", "A free film of ZrO2 with faces that come from the fluorite cube's {110}, 8 layers of cations thick, at its crystal's own lattice, bare. What changes is the phase and its face.", "A free film of tetragonal (P4₂/nmc) ZrO2 with (100) faces, at its crystal's own lattice, bare. What changes is the thickness.", "A free film of tetragonal (P4₂/nmc) ZrO2 with (100) faces, 8 layers of cations thick, bare. What changes is the strain.", "A free film of tetragonal (P4₂/nmc) ZrO2 with (100) faces, 8 layers of cations thick, at its crystal's own lattice, with both faces ended alike. What changes is the ending.", "A free film of tetragonal (P4₂/nmc) ZrO2 with (100) faces, 8 layers of cations thick, at its crystal's own lattice, bare. What changes is the cell, in which a larger one allows more reconstructions."], "method": "Plane-wave PAW DFT in VASP 6.6.1, with static nuclei and a 600 eV cutoff, on a neutral periodic film of Zr16O32 with 14 Å of vacuum and a dipole correction. It was cut from the crystal's r²SCAN+rVV10 structure (indexed on a cell of 3.595, 3.595 and 5.204 Å at 90.0°, 90.0° and 90.0°), with a face of 5.204 × 7.189 Å at 90.0°. Energies are on a 2×1 k-mesh that is shifted off Γ. Levels are on a 2×2 one with Γ, which can miss a band's edge, and so are HSE06's energies, as differences from r²SCAN+rVV10's. One-shot HSE06 is HSE06's energy and levels on r²SCAN+rVV10's orbitals, without self-consistency. There is no vibrational energy, substrate or electrode. The learned potential PET-MAD, with an electrostatic term of ours, relaxed 209 arrangements of a face on 1 cut between the layers of cations, with the inside held, and then 22 whole films. It also relaxed 13 starts made from the forms that like films take at another thickness or strain, in a smaller cell or in a like compound. With steps from PET-MAD, r²SCAN+rVV10 relaxed 6 structures, and this is the lowest. The others ended +0.00, +0.78, +0.79, +1.12 and +1.12 eV from it. One that only DFT keeps may have little or no barrier against leaving its phase. No larger cell was searched, and no other phase unless this film or a like one fell into it. Every atom was free, with no symmetry. The other functionals' values are single points on that structure and on its crystal's. By our own marks, a film keeps its phase if at most a twentieth of its middle layers' bonds break, as few are new, and as vectors they lie within 0.3 Å of the crystal's on average, and keep 40% of the differences between their lengths. A bond that moves by over 1.2 Å counts as broken.", "known_errors": ["r²SCAN+rVV10's bare surface energies, as means over Wulff shapes, against 17 measured on oxides, nearly all by calorimetry on powders: 28% off on average (our mark is 25%), and 7 are too large in size; the changes between them are 79% off (mark 50%), and 37 of 49 go the right way. This missed our marks. The measurements disagree too: monoclinic ZrO2 has 3.45 J/m² by its heat of solution (Radha et al., 2009), and 1.93 by that of adsorbing water (Drazin and Castro, 2015).", "r²SCAN+rVV10's shifts of the outer atoms, against 18 from diffraction on TiO2, Al2O3, MgO and ZnO: 64% off on average (our mark is 40%), and 12 are too large in size; 16 of 18 have the right sign. This missed our marks.", "The crystals' ionisation energies in HSE06, one-shot or self-consistent, against 9 from photoemission on oxides and GaN: 7% off on average (our mark is 10%), and 3 are too large in size; the changes between them are 71% off (mark 50%), and 24 of 27 go the right way. This missed our marks.", "A search with twice the effort, from another seed, found a lower form, by over 0.02 J/m², in 0 of 40 bare films that keep their phase. The largest gain was 0.00 J/m², or 0% of their mean surface energy.", "The records give the forms so found, but a film with no such start may have missed as much.", "In PBEsol, Quantum ESPRESSO's energies for each area differ from VASP's by 1.1% on average, in 82 of our bare films.", "On average over the 319 of our bare ZrO2 films that had both, one-shot HSE06 differs from self-consistent HSE06 by 0.2% in the energy for each area, +0.05 eV (+0.6%) in the ionisation energy and +0.12 eV (+2.4%) in the gap."], "doubts": ["Some of these results are doubtful; see the notes after them."], "thickness_at_the_crystal's_density_nm": 1.44, "r²SCAN+rVV10_phase": "Of the 96 bonds that its middle has as cut, it has broken 12, and it has made 0 new. As vectors they lie 0.39 Å from the crystal's, and have 119% of the differences between their lengths. The coordination there is 6.3. So it has left its phase, as it was cut. Of the compound's crystals that we calculated, each turned and strained to fit, the nearest to its middle is tetragonal (P4₂/nmc), with the atoms a root-mean-square 0.22 Å off, and the next is cubic P-43m (the rhombohedral R3m phase before any strain), at 0.29 Å. That is no close fit.", "energies": {"about": "The film's energy over that of its crystal, for the area of its two faces, so it's their mean.", "excess_energy_J_per_m2": {"r²SCAN+rVV10": 1.582, "r²SCAN": 1.312, "PBEsol": 1.193, "LDA": 1.461, "one-shot HSE06": 1.165, "HSE06": 1.164, "spread_as_percent_of_the_main_value": 26}, "the_compound's_usual_phase": "monoclinic (P2₁/c)", "the_film's_energy_over_that_phase's_crystal_meV_per_cation": {"r²SCAN+rVV10": 522.7, "r²SCAN": 462.7, "PBEsol": 427.0, "LDA": 481.2, "one-shot HSE06": 436.6, "HSE06": 435.0}, "its_own_crystal's_part_of_that_meV_per_cation": {"r²SCAN+rVV10": 60.9, "r²SCAN": 79.8, "PBEsol": 78.7, "LDA": 54.7, "one-shot HSE06": 96.6, "HSE06": 95.3}}, "r²SCAN+rVV10_stress": {"about": "The film's stress beyond its crystal's, as the mean of its two faces. It's positive where a face would shrink, and x is along the cell's first axis.", "excess_stress_N_per_m": {"xx": -6.46, "yy": 8.8, "xy": -0.04}}, "levels_eV": {"the_top's_vacuum_over_the_bottom's": {"r²SCAN+rVV10": 0.0, "r²SCAN": 0.0, "PBEsol": 0.0, "LDA": 0.0, "HSE06": 0.0}, "about_the_edges": "Against the vacuum beside each face. The film's own edges are its last filled and first empty levels, wherever in the film they lie.", "the_film's_own_edges": {"r²SCAN+rVV10": {"top": {"ionisation_energy": 5.99, "electron_affinity": 1.98}, "bottom": {"ionisation_energy": 6.0, "electron_affinity": 1.98}, "gap": 4.02}, "one-shot HSE06": {"top": {"ionisation_energy": 6.75, "electron_affinity": 1.55}, "bottom": {"ionisation_energy": 6.75, "electron_affinity": 1.55}, "gap": 5.2}, "HSE06": {"top": {"ionisation_energy": 6.69, "electron_affinity": 1.59}, "bottom": {"ionisation_energy": 6.69, "electron_affinity": 1.59}, "gap": 5.1}}}, "r²SCAN+rVV10_structure": {"about": "Coordinations are Hoppe's effective ones, with their weighted bond lengths. An anion's charge is Bader's, with its hydrogens'. A face's anions are those down to 1.2 Å under its outer layer of cations.", "space_group_within_0.05_A": "P2_1/m", "its_cut_leaves_two_like_faces": true, "the_crystal": {"coordination": 6.7, "bond_A": 2.156, "bader_charge_e": 2.69, "anions": ["8 O on 4 cations at 2.23 Å, -1.34 e"]}, "layers_of_cations_from_the_top": {"coordination": [5.6, 6.5, 6.3, 6.4, 6.4, 6.3, 6.5, 5.6], "bond_A": [2.114, 2.142, 2.122, 2.132, 2.132, 2.122, 2.142, 2.114], "bader_charge_e": [2.62, 2.64, 2.66, 2.67, 2.67, 2.66, 2.64, 2.62]}, "spacings_between_them_A": [1.169, 2.475, 1.33, 2.352, 1.331, 2.474, 1.169], "their_changes_from_the_crystal's_percent": [-35.0, 37.7, -26.0, 30.9, -26.0, 37.6, -35.0], "each_face's_anions_and_any_foreign_ones_inside": {"top": ["4 O on 3 cations at 2.15 Å, -1.32 e"], "bottom": ["4 O on 3 cations at 2.15 Å, -1.32 e"]}, "cell_A": [[5.204, 0.0, 0.0], [0.0, 7.189, 0.0], [0.0, 0.0, 27.1]], "fractional_positions": {"O": "0.4370 0.0003 0.7411; 0.4370 0.5003 0.7411; 0.9675 0.5002 0.7387; 0.9675 0.0002 0.7387; 0.4874 0.2503 0.6738; 0.4874 0.7503 0.6738; 0.9720 0.2502 0.6692; 0.9720 0.7502 0.6692; 0.7825 0.0002 0.6046; 0.7825 0.5002 0.6046; 0.2676 0.5002 0.5998; 0.2676 0.0002 0.5998; 0.3504 0.7502 0.5356; 0.3504 0.2502 0.5356; 0.8355 0.7501 0.5327; 0.8355 0.2501 0.5327; 0.6643 0.5002 0.4673; 0.6643 0.0002 0.4673; 0.1495 0.0001 0.4644; 0.1495 0.5001 0.4644; 0.2324 0.2501 0.4002; 0.2324 0.7501 0.4002; 0.7176 0.2501 0.3954; 0.7176 0.7501 0.3954; 0.5281 0.5001 0.3308; 0.5281 0.0001 0.3308; 0.0127 0.0000 0.3263; 0.0127 0.5000 0.3263; 0.5326 0.2501 0.2613; 0.5326 0.7501 0.2613; 0.0631 0.7500 0.2589; 0.0631 0.2500 0.2589", "Zr": "0.2176 0.2503 0.7269; 0.2176 0.7503 0.7269; 0.7061 0.5002 0.6838; 0.7061 0.0002 0.6838; 0.0702 0.7502 0.5925; 0.0702 0.2502 0.5925; 0.5504 0.5002 0.5434; 0.5504 0.0002 0.5434; 0.9496 0.2501 0.4566; 0.9496 0.7501 0.4566; 0.4298 0.5001 0.4075; 0.4298 0.0001 0.4075; 0.7940 0.7501 0.3162; 0.7940 0.2501 0.3162; 0.2825 0.0000 0.2731; 0.2825 0.5000 0.2731"}}, "notes_on_the_results": {"doubts": ["This film has left the phase that it was cut from, so its values are those of what it became, and its energy for each area isn't that phase's surface energy. "]}, "run_times": ["a crystal's r²SCAN+rVV10 relaxation in VASP, with steps from PET-MAD, 10 runs (12 to 24 atoms): 274 to 1,537 s each on 16 vCPUs (AMD EPYC, Intel Xeon).", "a search of the faces with the learned potential PET-MAD, 2 runs (48 atoms): 190 to 466 s each on 16 vCPUs (AMD EPYC, Intel Xeon).", "a film's r²SCAN+rVV10 relaxation in VASP, with steps from PET-MAD, 9 runs (48 atoms): 285 to 2,186 s each on 16 vCPUs (AMD EPYC, Intel Xeon).", "relaxations with the learned potential PET-MAD, 2 runs (48 atoms): 59 to 116 s each on 8 vCPUs (AMD EPYC, Intel Xeon).", "a film's single points in VASP, in r²SCAN+rVV10, r²SCAN, PBEsol and the LDA, with Bader's charges by critic2 (48 atoms): 654 s on 16 vCPUs (AMD EPYC).", "a film's one-shot HSE06 single point in VASP, after one in r²SCAN+rVV10 (48 atoms): 587 s on 16 vCPUs (Intel Xeon).", "a film's HSE06 single point in VASP, after one in r²SCAN+rVV10 (48 atoms): 3,158 s on 32 vCPUs (AMD EPYC).", "a crystal's single points in VASP, in r²SCAN+rVV10, r²SCAN, PBEsol and the LDA, with Bader's charges by critic2 (12 atoms): 193 s on 8 vCPUs (AMD EPYC).", "a crystal's one-shot HSE06 single point in VASP, after one in r²SCAN+rVV10, 3 runs (12 atoms): 183 to 250 s each on 8 vCPUs (AMD EPYC).", "a crystal's HSE06 single point in VASP, after one in r²SCAN+rVV10, 3 runs (12 atoms): 925 to 1,148 s each on 32 vCPUs (AMD EPYC).", "a crystal's single points in VASP, in r²SCAN+rVV10, r²SCAN, PBEsol and the LDA, with Bader's charges by critic2, 2 runs (12 atoms): 155 to 179 s each on 16 vCPUs (AMD EPYC).", "a crystal's r²SCAN+rVV10 relaxation in VASP, with steps from PET-MAD, 2 runs (12 atoms): 330 to 446 s each on 8 vCPUs (Intel Xeon)."]}